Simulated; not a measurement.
{"formula": "Ce6Mg23As", "space_group": "Fm-3m", "property": "plasma frequency and Fermi velocity", "method": {"name": "r²SCAN", "program": "The DFT code and BoltzTraP2 26.3.1", "known_error": "In our tests on 28 metals, its plasma frequencies missed the measured ones by 13% in the median and were mostly too high, most of all in the magnets Fe and FeSn, at 1.7 and 2.6 times the measured."}, "notes": ["BoltzTraP2 interpolated the bands from 511 irreducible k-points. The sums over the Fermi surface are at 300 K, without spin–orbit coupling. The plasma frequency is Drude's, unscreened. All electrons are taken to have one mean free path λ, which isn't calculated. Correlations that make electrons heavier are left out.", "These are the figures of the magnetic order that is given, and can change much with that order.", "Where Ce's 4f states lie at the Fermi level, their correlation can make the real velocity and plasma frequency far lower.", "The remaining notes are on the crystal's structure and ground state.", "r²SCAN leaves the 4f electron of trivalent Ce at the Fermi level, which can make an insulator a metal. A partly filled 4f shell has several states in r²SCAN, and a calculation can end in one that is up to 0.1 eV per atom above the lowest.", "r²SCAN can give a metal moments that are too large, or that the real one lacks, and can choose the wrong order."], "caution": "The crystal's structure or ground state is in some doubt; see the notes after the results.", "structure": {"cell": {"a": 14.567}, "sites": [["Ce", "24e", 0.295, 0, 0], ["Mg", "4a", 0, 0, 0], ["Mg", "24d", 0, 0.25, 0.25], ["Mg", "32f", 0.1221, 0.1221, 0.1221], ["Mg", "32f", 0.3281, 0.3281, 0.3281], ["As", "4b", 0.5, 0.5, 0.5]], "relaxed_in": "r²SCAN", "starting_structure": "a measured one from the Crystallography Open Database"}, "values": {"plasma_frequency_eV": 1.97, "rms_fermi_velocity_1e5_m_per_s": 2.46, "resistivity_times_mean_free_path_1e-16_ohm_m2": 36.5, "spin_polarisation_of_current_percent": -11}, "ground_state": {"method": "r²SCAN", "program": "dft", "energy_above_hull_meV_per_atom": 0, "magnetic_order": "ferromagnetic", "kind_of_order_is_decided_in_this_method": false}, "notes_on_the_results": {"notes": ["The mean plasma frequency is 1.31 eV for the majority spin and 1.47 eV for the minority spin, which add in squares. In these sums the two spins have 0.35 and 0.28 states per eV and atom, with root-mean-square velocities of 2.19 and 2.77 × 10⁵ m/s. With one relaxation time, the current's spin polarisation is 11%, in favour of the minority spin.", "The remaining notes are on the crystal's structure and ground state.", "The magnetic order is undecided, since the lowest states are too close to rank with confidence."]}, "run_times": {"this_property": ["r²SCAN single point with band energies, 12 runs (30 atoms, 128 k-points, spin-polarised): from 73 s (bands at 10 k-points) to 7.1 min (bands at 320 k-points) on 16 vCPUs (AMD EPYC), summing to 52 min.", "BoltzTraP2, band interpolation and Boltzmann transport, 6 runs (30 atoms): from 5 s (31 bands, 84 irreducible k-points) to 20 s (31 bands, 511 irreducible k-points) on 4 vCPUs, summing to 54 s.", "Together these used 14 vCPU-hours."]}}